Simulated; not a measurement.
{"formula": "NaSbSeS", "space_group": "R3m", "property": "band gap", "method": {"name": "HSE06, without phonons or spin–orbit coupling, but for the values that name the coupling", "program": "dft", "known_error": "In our tests on 150 semiconductors to which it gave 1 to 4 eV, HSE06 missed the measured gap by 0.3 eV on average, and was up to about 1 eV too narrow in ionic ones."}, "notes": ["HSE06's band edges were sought on its k-mesh, at points where the ground state's bands lie at or near their edges, and where its own levels pointed to a narrower gap. So a place that symmetry doesn't fix is usually taken from those bands, and is only rough.", "The change that spin–orbit coupling makes to the gap is from HSE06 made self-consistent with it.", "In our tests on 16 gaps under 4 eV, HSE06 with the coupling was 0.2 eV narrower than measured on average, and it can be 1 eV narrower in an ionic crystal.", "Coordinates of k are in the reciprocal axes of the conventional cell."], "structure": {"cell": {"a": 4.042, "c": 20.616}, "sites": [["Na", "3a", 0, 0, 0], ["Sb", "3a", 0, 0, 0.4914], ["Se", "3a", 0, 0, 0.2391], ["S", "3a", 0, 0, 0.7499]], "relaxed_in": "r²SCAN", "starting_structure": "a calculated one from the Alexandria database"}, "values": {"band_gap_eV": 1.38, "gap_type": "indirect", "valence_top_at": "near k = (0.14, 0.14, 0)", "conduction_bottom_at": "zone-boundary point k = (0, 0, 1.5)", "least_direct_gap_eV": 1.63, "least_direct_gap_at": "zone-boundary point k = (0, 0, 1.5)", "band_gap_with_spin_orbit_eV": 1.26, "least_direct_gap_with_spin_orbit_eV": 1.54}, "ground_state": {"method": "r²SCAN", "program": "dft", "energy_above_hull_meV_per_atom": 52, "band_gap_eV": 1.11, "band_gap_with_spin_orbit_eV": 1.0, "magnetic_order": "none"}, "run_times": {"this_property": ["HSE06 single point with band energies, 2 runs (4 atoms): 7 s (32 k-points, bands at 2 k-points) and 31 s (196 k-points, bands at 3 k-points) on 16 vCPUs (Intel Xeon).", "HSE06+SOC single point with band energies (4 atoms, 32 k-points, bands at 2 k-points): 23 s on 16 vCPUs (AMD EPYC).", "Together these used 16 vCPU-minutes."]}}